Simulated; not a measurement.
{"formula": "La3Ga5SnO14", "space_group": "P321", "property": "Seebeck coefficient against doping and temperature", "of": {"carriers": "holes"}, "method": {"name": "Boltzmann equation at a constant relaxation time, on r²SCAN's bands with spin–orbit coupling", "program": "The DFT code and BoltzTraP2 26.3.1"}, "notes": ["BoltzTraP2 interpolated the bands from 73 k-points that symmetry leaves distinct, and misses further points near the edges by about 2 meV.", "Each mass is that of one parabolic band with as many holes and the same conductivity or Seebeck coefficient.", "The values without an axis are for grains of all orientations side by side.", "While one sign of carrier conducts, the coefficient depends on how the relaxation time changes with energy, and not on its length. The second set of values has scattering in proportion to the density of states, which in doped crystals missed measurements by more, nearly always falling short, and sometimes had the wrong sign.", "Doping only moves the Fermi level in the static crystal's bands, which is crude at 10²¹ per cm³. Phonon drag and polarons are left out, and whether the crystal can be so doped or so heated isn't calculated.", "The remaining notes are on the crystal's structure and ground state.", "The gap in r²SCAN is typically 20 to 30% too narrow, by our tests."], "caution": "Some of these results are doubtful; see the notes after them.", "structure": {"cell": {"a": 8.281, "c": 5.167}, "sites": [["La", "3e", 0.4279, 0, 0], ["Ga", "2d", "1/3", "2/3", 0.4697], ["Ga", "3f", 0.7558, 0, 0.5], ["Sn", "1a", 0, 0, 0], ["O", "2d", "1/3", "2/3", 0.8191], ["O", "6g", 0.0828, 0.2266, 0.7585], ["O", "6g", 0.147, 0.6886, 0.3049]], "relaxed_in": "r²SCAN", "starting_structure": "a measured one from the Crystallography Open Database"}, "values": {"net_doping_per_cm3": [1e+18, 1e+19, 1e+20, 1e+21], "seebeck_coefficient_microvolt_per_K": {"300 K": [732, 534, 338, 157], "600 K": [807, 608, 410, 214], "900 K": [840, 642, 444, 245]}, "seebeck_coefficient_with_scattering_by_density_of_states_microvolt_per_K": {"300 K": [642, 444, 250, 82], "600 K": [748, 550, 352, 162], "900 K": [800, 602, 404, 209]}, "seebeck_coefficient_by_axis_microvolt_per_K": {"a": {"300 K": [729, 531, 335, 154], "600 K": [800, 601, 403, 206], "900 K": [830, 632, 433, 234]}, "c": {"300 K": [748, 550, 354, 174], "600 K": [837, 638, 440, 246], "900 K": [877, 679, 481, 284]}}, "conductivity_over_relaxation_time_1e18_per_ohm_m_s": {"300 K": [0.0062, 0.062, 0.61, 5.4], "600 K": [0.0038, 0.038, 0.38, 3.4], "900 K": [0.0026, 0.026, 0.26, 2.4]}, "conductivity_over_relaxation_time_by_axis_1e18_per_ohm_m_s": {"a": {"300 K": [0.0078, 0.078, 0.77, 6.7], "600 K": [0.0046, 0.046, 0.46, 4.2], "900 K": [0.0031, 0.031, 0.3, 2.8]}, "c": {"300 K": [0.0029, 0.029, 0.28, 2.6], "600 K": [0.0021, 0.021, 0.21, 2.0], "900 K": [0.0017, 0.017, 0.17, 1.6]}}, "fermi_level_below_the_valence_band_top_eV": {"300 K": [-0.15, -0.09, -0.03, 0.04], "600 K": [-0.38, -0.26, -0.14, -0.01], "900 K": [-0.62, -0.44, -0.26, -0.08]}, "conductivity_mass_in_electron_masses": {"300 K": [4.6, 4.6, 4.6, 5.3], "600 K": [7.4, 7.4, 7.5, 8.2], "900 K": [11, 11, 11, 12]}, "seebeck_mass_in_electron_masses": {"300 K": [6.3, 6.4, 6.4, 6.5], "600 K": [5.7, 5.7, 5.6, 5.4], "900 K": [4.9, 4.9, 4.9, 4.7]}, "highest_power_factor_over_relaxation_time_1e10_W_per_m_K2_s": {"300 K": 13, "600 K": 16, "900 K": 15}, "doping_at_that_power_factor_per_cm3": {"300 K": 9e+20, "600 K": 1e+21, "900 K": 1e+21}, "seebeck_coefficient_at_that_power_factor_microvolt_per_K": {"300 K": 166, "600 K": 214, "900 K": 245}, "gap_of_these_bands_eV": 4.11}, "ground_state": {"method": "r²SCAN", "program": "dft", "energy_above_hull_meV_per_atom": 0, "magnetic_order": "none"}, "notes_on_the_results": {"notes": ["The bands have a gap of 4.11 eV, against a gap of 4.12 eV without spin–orbit coupling. r²SCAN puts empty f bands too low and filled ones too high, so these results would be unreliable if the narrow f bands of La lay near a band edge, which this calculation doesn't tell.", "Within 0.3 eV of their top, the valence bands have maxima at A (one valley), at A (one valley, 0.03 eV lower), at Γ (one valley, shared by 3 bands of one spin, 0.11 eV lower), at K (2 valleys, 0.18 eV lower) and further off at other points. Valleys with a barrier of under 15 meV between them count as one. Where the coupling parts the spins, a valley that is named for a point may lie beside it.", "The highest power factor is sought among the dopings of 10¹⁷ to 10²¹ per cm³ that give the coefficient the carriers' own sign, and leave the Fermi level within 0.5 eV of the gap. At 600 and 900 K it is still rising at one of those limits."], "on_the_method": {"known_error": "In our only tests with gaps over 1 eV in r²SCAN, on three oxides and TiCoSb, whose gaps reach 2.2 eV, it fell short of all 14 measured coefficients, typically by a third."}}, "run_times": {"this_property": ["r²SCAN+SOC single point with band energies, 3 runs (23 atoms, 36 k-points): from 30 s (bands at 19 k-points) to 72 s (bands at 68 k-points) on 16 vCPUs (AMD EPYC), summing to 2.5 min.", "BoltzTraP2, band interpolation and Boltzmann transport (23 atoms, 38 bands, 73 irreducible k-points): 14 s on 4 vCPUs (AMD EPYC).", "BoltzTraP2, band interpolation and search for valleys (23 atoms, 38 bands, 73 irreducible k-points): 4 s on 4 vCPUs (AMD EPYC).", "Together these used 41 vCPU-minutes."]}}